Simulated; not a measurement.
{"formula": "LaScPt2Sn2", "space_group": "P-3m1", "property": "Mössbauer parameters", "of": {"nucleus": "119Sn"}, "method": {"name": "r²SCAN", "program": "dft", "known_error": "In our tests its isomer shifts missed 27 measured ones by 0.12 mm/s on average, and its splittings were typically a quarter off, and too large for tin(II)."}, "notes": ["The parameters are for atoms at rest. Velocities are for the γ ray of 23.87 keV. The splitting has the sign of eQVzz, for the excited level's tabulated quadrupole moment Q of −132 mb (Stone, IAEA, INDC(NDS)-0833, 2021).", "The isomer shift is against CaSnO₃ or SnO₂, from the density at the nucleus by a straight line that is fitted to the measured shifts of 27 sites. How well it ranks similar crystals hasn't been tested.", "Spin–orbit coupling is left out, which can move the gradients at and beside Pt and Sn. In our tests it moved some heavy elements' by next to nothing, and Bi's in Bi₂Se₃ by over half."], "values": {"sites": {"Sn": {"isomer_shift_mm_per_s": 1.63, "quadrupole_splitting_mm_per_s": -1.08, "Vzz_1e21_V_per_m2": 13.0, "asymmetry": 0, "Vzz_axis": "along c (towards a neighbouring Pt)"}}}, "structure": {"cell": {"a": 4.609, "c": 7.323}, "sites": [["La", "1a", 0, 0, 0], ["Sc", "1b", 0, 0, 0.5], ["Pt", "2d", "1/3", "2/3", 0.3107], ["Sn", "2d", "1/3", "2/3", 0.7093]], "relaxed_in": "r²SCAN", "starting_structure": "a guess, made by putting other elements into a known structure and scaling its cell"}, "ground_state": {"method": "r²SCAN", "program": "dft", "energy_above_hull_meV_per_atom": 20, "magnetic_order": "none"}, "notes_on_the_results": {"notes": ["By Löwdin's projections, Sn's valence shell holds 1.39 s and 3.15 p electrons, of which the p orbital along the axis of Vzz holds 1.00 electrons, and the two across it 1.08 each on average. These counts move charge from anions to cations, so they compare only between sites with like neighbours, and to about 0.03 electron. In our tests an imbalance of under 0.2 electron followed the gradient poorly. In a few test crystals an s electron was worth about +3.6 mm/s of shift, and a p electron −0.4."]}, "run_times": {"this_property": ["r²SCAN single point with electric field gradients (6 atoms, 3,564 k-points): 13 s on 16 vCPUs (AMD EPYC).", "r²SCAN single point with electric field gradients (6 atoms, 1,728 k-points): 28 s on 4 vCPUs (AMD EPYC).", "r²SCAN single point (6 atoms, 847 k-points): 21 s on 4 vCPUs (AMD EPYC).", "Together these used 6.7 vCPU-minutes."]}}